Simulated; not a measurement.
{"formula": "MoZn7", "space_group": "Fm-3m", "property": "Seebeck coefficient against doping and temperature", "of": {"carriers": "holes"}, "method": {"name": "Boltzmann equation at a constant relaxation time, on HSE06's bands with spin–orbit coupling, as our own script fitted them to its levels and r²SCAN's", "program": "The DFT code and BoltzTraP2 26.3.1", "known_error": "In our tests on five undoped semimetals at 300 K, it had the wrong sign in two, and missed the measured coefficients by 8 to 79 μV/K, while it gave another, Fe₂VAl, a false gap of about 1 eV. In later tests with the DFT code on ScAs and WSi₂, whose bands overlap by over 1 eV, it had the right signs, and missed their small coefficients by up to 7 μV/K. Our only test on a doped crystal whose bands overlap by over 0.1 eV in r²SCAN was Cu₃SbSe₄, which is really a semiconductor, and there it missed measured coefficients by up to 370 μV/K."}, "notes": ["Each mass is that of one parabolic band with as many holes and the same conductivity or Seebeck coefficient. Those are of the holes alone, and count the undoped crystal's own among them.", "While one sign of carrier conducts, the coefficient depends on how the relaxation time changes with energy, and not on its length. The second set of values has scattering in proportion to the density of states, which in doped crystals missed measurements by more, nearly always falling short, and sometimes had the wrong sign. Among undoped semimetals it had the measured sign in CoSi, NbP, NbAs, TaAs and ScAs, but on r²SCAN's bands not in Fe₂VAl.", "Doping only moves the Fermi level in the static crystal's bands, which is crude at 10²¹ per cm³. Phonon drag and polarons are left out, and whether the crystal can be so doped or so heated isn't calculated."], "caution": "Some of these results are doubtful; see the notes after them.", "structure": {"cell": {"a": 7.703}, "sites": [["Mo", "4a", 0, 0, 0], ["Zn", "4b", 0.5, 0.5, 0.5], ["Zn", "24d", 0, 0.25, 0.25]], "relaxed_in": "r²SCAN", "starting_structure": "a calculated one from the Materials Project"}, "values": {"net_doping_per_cm3": [1e+18, 1e+19, 1e+20, 1e+21], "seebeck_coefficient_microvolt_per_K": {"300 K": [2, 2, 2, 2], "600 K": [3, 3, 3, 3], "900 K": [4, 4, 4, 4]}, "seebeck_coefficient_with_scattering_by_density_of_states_microvolt_per_K": {"300 K": [8, 8, 8, 7], "600 K": [15, 15, 15, 13], "900 K": [19, 19, 19, 18]}, "conductivity_over_relaxation_time_1e18_per_ohm_m_s": {"300 K": [460, 460, 460, 470], "600 K": [460, 460, 460, 470], "900 K": [460, 460, 460, 470]}, "undoped_seebeck_coefficient_microvolt_per_K": {"300 K": 2, "600 K": 3, "900 K": 4}, "undoped_seebeck_coefficient_with_scattering_by_density_of_states_microvolt_per_K": {"300 K": 8, "600 K": 15, "900 K": 19}, "undoped_conductivity_over_relaxation_time_1e18_per_ohm_m_s": {"300 K": 460, "600 K": 460, "900 K": 460}, "undoped_carriers_of_each_sign_per_cm3": {"300 K": 3.9e+21, "600 K": 3.9e+21, "900 K": 3.9e+21}, "fermi_level_below_the_valence_band_top_eV": {"300 K": [0.36, 0.37, 0.37, 0.43], "600 K": [0.37, 0.37, 0.37, 0.43], "900 K": [0.37, 0.37, 0.38, 0.43]}, "conductivity_mass_in_electron_masses": {"300 K": [0.63, 0.63, 0.63, 0.61], "600 K": [0.63, 0.63, 0.63, 0.61], "900 K": [0.62, 0.62, 0.62, 0.61]}, "seebeck_mass_in_electron_masses": {"300 K": [1.8, 1.8, 1.7, 1.6], "600 K": [1.7, 1.7, 1.7, 1.5], "900 K": [1.7, 1.7, 1.6, 1.5]}, "highest_power_factor_over_relaxation_time_1e10_W_per_m_K2_s": {"300 K": 0.14, "600 K": 0.51, "900 K": 0.89}, "doping_at_that_power_factor_per_cm3": {"300 K": 1e+19, "600 K": 1e+17, "900 K": 1e+17}, "seebeck_coefficient_at_that_power_factor_microvolt_per_K": {"300 K": 2, "600 K": 3, "900 K": 4}, "overlap_of_these_bands_eV": 1.35}, "ground_state": {"method": "r²SCAN", "program": "dft", "energy_above_hull_meV_per_atom": 23, "magnetic_order": "none"}, "notes_on_the_results": {"notes": ["The bands are r²SCAN's, corrected by a fit to HSE06's own levels at 51 k-points. Near the edges the fit misses a point that is left out of it by about 2 meV, on average.", "The bands have an overlap of 1.35 eV, against an overlap of 1.11 eV in r²SCAN with spin–orbit coupling. A narrow gap or an overlap can change much with the method, and these results with it. HSE06 was made self-consistent on a thin k-mesh, which can widen a narrow gap by about 0.05 eV.", "Within 0.3 eV of their top, the valence bands have maxima at W (6 valleys) and at X (3 valleys, 0.02 eV lower). Valleys with a barrier of under 15 meV between them count as one.", "BoltzTraP2 interpolated the bands from 603 k-points that symmetry leaves distinct, and misses further points in and around the overlap by about 3 meV.", "If the real crystal has a gap, even HSE06 may leave it too narrow or closed, since the structure was relaxed without one, which can move the bonds that set it.", "The undoped crystal's own electrons and holes change the coefficient by 10 μV/K or more up to 10²¹ per cm³ at 300 K, up to 10²¹ at 600 K and up to 10²¹ at 900 K, and the second set's often at heavier doping and lower temperature too. Those values hang on the overlap, and on giving electrons and holes the same relaxation time.", "The undoped values hang on the overlap, and the coefficient above all on the assumption that electrons and holes have the same relaxation time.", "The highest power factor is sought among the dopings of 10¹⁷ to 10²¹ per cm³ that give the coefficient the carriers' own sign, and leave the Fermi level within 0.5 eV of the overlap. At 600 and 900 K it is still rising at one of those limits. At 300, 600 and 900 K its coefficient is under 100 μV/K in size, so the carriers' own conduction of heat would leave a poor thermoelectric."]}, "run_times": {"this_property": ["r²SCAN+SOC single point with band energies, 6 runs (8 atoms, 432 k-points): from 9 s (bands at 20 k-points) to 21 s (bands at 123 k-points) on 16 vCPUs (AMD EPYC), summing to 1.7 min.", "r²SCAN+SOC single point with band energies, 4 runs (8 atoms, 432 k-points): from 13 s (bands at 4 k-points) to 20 s (bands at 8 k-points) on 4 vCPUs (AMD EPYC), summing to 66 s.", "Gaussian-process model of a hybrid's correction to the bands, 3 runs: 3 to 4 s each on 4 vCPUs (AMD EPYC), summing to 11 s.", "HSE06+SOC single point with band energies, 2 runs (8 atoms, 3×3×3 k-mesh, light settings): 6.4 min (bands at 27 k-points) and 7.0 min (bands at 20 k-points) on 16 vCPUs (AMD EPYC).", "BoltzTraP2, band interpolation and Boltzmann transport (8 atoms, 9 bands, 603 irreducible k-points): 33 s on 4 vCPUs (AMD EPYC).", "BoltzTraP2, band interpolation and search for valleys (8 atoms, 9 bands, 603 irreducible k-points): 26 s on 4 vCPUs (AMD EPYC).", "Together these used 4.2 vCPU-hours."]}}